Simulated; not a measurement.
{"formula": "Ba2NiIr", "space_group": "R3m", "property": "orbital make-up of the electronic states", "method": {"name": "r²SCAN+rVV10, with Löwdin's projections of the states", "program": "our DFT code", "known_error": "In our tests on 61 crystals, our DFT code and VASP agreed within 0.05 eV on a centre and 1 point on a share nine times in ten, but another choice of orbitals often changes a share by 10 to 60% of itself, and typically moves a centre by 0.1 eV, or by 0.3 for an early metal's d and 0.7 for a metal's p."}, "notes": ["Our DFT code projects the states on free atoms' orbitals, made orthogonal by Löwdin's method, and our own script averages over energy, so counts and shares are approximate.", "A shell's centre is the mean energy of the middle 80% of its filled states, over all its element's atoms, and its marks are the means around their 10% and 90% points. Its count includes its share of the bonds, so a formally empty shell has one too.", "Energies are from the Fermi level, and states are counted down to −12 eV, or −17 for Ba 5p. A shell may have gaps between its marks, so its centre is a mean and needn't be a level. Weight in a distant band can pull a mark far out, and the centre too.", "Densities of states are of both spins, and are converged to about 5%, except beside narrow peaks and in dips. Those at the Fermi level are averaged over about 0.1 eV, so beside a steep edge they take in its tail.", "The rest of the states lies in shells that aren't named, such as most elements' outer s, or in no orbital, as between the atoms. Most metals' empty p shells aren't projected on, so their neighbours' counts and shares take in part of that weight.", "The empty d shell of Ba is projected on for the shares, and not for the counts.", "The d shell of Ba is wide enough to take in part of the neighbours' states, so its weight at the Fermi level can be too high.", "These states are calculated without spin–orbit coupling, which would split Ba 5p and Ir 5d.", "The remaining notes are on the crystal's structure and ground state.", "r²SCAN+rVV10 can give a metal moments that are too large, or that the real one lacks, and can choose the wrong order."], "caution": "The crystal's structure or ground state is in some doubt; see the notes after the results.", "structure": {"cell": {"a": 4.25, "c": 25.338}, "sites": [["Ba", "3a", 0, 0, 0], ["Ba", "3a", 0, 0, 0.1617], ["Ni", "3a", 0, 0, 0.4141], ["Ir", "3a", 0, 0, 0.7476]], "relaxed_in": "r²SCAN+rVV10", "starting_structure": "a calculated one from the Open Quantum Materials Database"}, "values": {"filled_shells": {"Ba 5p": {"electrons_per_atom": 6.0, "centre_eV": -13.72, "lower_mark_eV": -14.0, "upper_mark_eV": -13.5}, "Ni 3d": {"electrons_per_atom": 8.9, "centre_eV": -1.63, "lower_mark_eV": -3.1, "upper_mark_eV": -0.4}, "Ir 5d": {"electrons_per_atom": 8.5, "centre_eV": -2.22, "lower_mark_eV": -3.4, "upper_mark_eV": -0.5}}, "states_at_the_fermi_level_per_eV_per_atom": 0.36, "mean_states_per_eV_per_atom_in_ranges_from_the_fermi_level": {"−1.5 to 0 eV": 1.58, "−0.3 to 0 eV": 0.95, "0 to 0.3 eV": 0.41, "0 to 1.5 eV": 0.81}, "shares_at_the_fermi_level_percent": {"Ba 5d": 37, "Ni 3d": 19, "Ir 5d": 18, "the rest": 27}, "states_at_the_fermi_level_per_eV_per_atom_of_its_element": {"Ba 5d": 0.27, "Ni 3d": 0.27, "Ir 5d": 0.25}}, "ground_state": {"method": "r²SCAN+rVV10", "program": "our DFT code", "energy_above_hull_meV_per_atom": 16, "magnetic_order": "ferromagnetic", "kind_of_order_is_decided_in_this_method": false}, "notes_on_the_results": {"notes": ["Within 1.5 eV of the Fermi level the density of states, per eV and atom and averaged over about 0.1 eV, is highest (2.43) at −1.15 eV. It stays above half of that from −1.63 to −0.98 eV, which reaches beyond those 1.5 eV. Within 1.5 eV of the Fermi level it is lowest (0.36) at +0.05 eV.", "The remaining notes are on the crystal's structure and ground state.", "The magnetic order is undecided, since a rougher run with opposed spins, which are slight within the atomic spheres, ended near or below parallel spins and wasn't followed up.", "Spin–orbit coupling takes the ground state's density of states at the Fermi level from 0.36 to 0.45 per eV per atom."]}, "run_times": {"this_property": ["Our DFT code, r²SCAN+rVV10 single point with density of states, 2 runs (4 atoms, 10×10×10 k-mesh, 18×18×18 k-mesh for the density of states, spin-polarised): 1.7 to 2.3 min each on 16 vCPUs (AMD EPYC).", "Of these, the runs added for the analysis of the shells (methods run: r²SCAN+rVV10) used 27 vCPU-minutes.", "Of these, the runs added for the analysis of the Fermi level (methods run: r²SCAN+rVV10) used 36 vCPU-minutes.", "A calculation may also rest on runs that weren't added for it."]}}